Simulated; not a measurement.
{"material": "monolayer SnSe on Td-WTe₂", "family": "contacts to monolayer semiconductors", "design": {"channel": "SnSe", "contact": "Td-WTe2", "face": null}, "system": "monolayer SnSe on Td-WTe₂", "channel": "SnSe", "contact": "Td-WTe₂", "contact_structure": "Td, of 1T′ sheets", "contact_face": "(001)", "method": "One unstrained sheet on a slab of the contact, relaxed in r²SCAN+rVV10 by our DFT code, with 0.1 eV of Gaussian smearing, from a structure that the learned potential PET-MAD had chosen and relaxed. The free sheet's HSE06 band edges, with spin–orbit shifts from r²SCAN in VASP, are placed by the electrostatic potential at the sheet's innermost atoms. The values are the cells' weighted mean.", "check_against_measurements": {"summary": "Against published spectra of 18 monolayers on clean conductors (such as those of Bruix et al.), hole barriers were 0.20 eV off (root mean square, and 0.64 at worst), and the change from one channel to another 0.13 eV off, while three monolayer transistors' electron barriers (Xing et al. and Liu et al.) were 0.16 to 0.63 eV under the calculated ones. The change from one contact to another is much less sure: in those spectra it was 0.23 eV off, no better than predicting no change (0.20), and in devices, mostly of thicker flakes that were calculated as one sheet, it was 0.34 eV off against 0.42, a gain that rests on one laboratory's series, with only 5 of 14 large calculated changes measured at half their size or more. One more measured contact gave no result, as its relaxation didn't settle. A later comparison, with one spectrum each of MoSSe, WSSe, PtTe₂, phosphorene, arsenene and PbI₂ (such as that of Sakano et al.), was worse: their hole barriers were 0.38 eV off (0.73 for phosphorene), and a change of channel 0.41 eV, against 0.73 for predicting none. Beyond those, only the dichalcogenides of Mo and W, PtSe₂, InSe and GaSe were compared. The other properties, the metallic compounds and most of the other contacts weren't.", "properties": {"electron barrier": {"bar": "missed, with an error of 0.23 eV in a change of contact in spectra, against 0.20 for predicting no change, though it met the bar in devices and, over all the spectra, for a change of channel", "least_change_taken_as_resolved": "0.45 eV"}, "hole barrier": {"bar": "missed, with an error of 0.23 eV in a change of contact in spectra, against 0.20 for predicting no change, though it met the bar in devices and, over all the spectra, for a change of channel", "least_change_taken_as_resolved": "0.45 eV"}}, "failed": {"a barrier's change between two contacts, against spectra": "an error in a change of 0.23 eV, against a bar of 0.40 and 0.20 for predicting no change, though it beat that against devices"}}, "limits": "This is an ideal, clean and static contact to an undoped sheet, unlike a metal that is evaporated straight onto one. The free sheet's edges are moved rigidly, which leaves out the contact's screening of the gap and the mixing of their states. Barriers read from transistors can be far lower. Only pure Fe, Co and Ni have spin, and no charge density wave is looked for. The sheet can shift one thin slab's work function by up to about 0.3 eV.", "definitions": "The electron barrier is the sheet's conduction edge less the Fermi level, and the hole barrier the Fermi level less its valence edge. The spacing is between the two facing planes of atoms. The work of separation parts the two without letting either relax.", "free_sheet": {"structure": "puckered", "lattice_A": [4.163, 4.5], "ionisation_energy_eV": 4.752, "electron_affinity_eV": 3.206}, "values": {"electron_barrier_eV": 1.358, "hole_barrier_eV": 0.187, "work_function_of_slab_underside_eV": 4.713, "vacuum_level_change_on_adding_sheet_eV": -0.063, "rigid_work_of_separation_J_per_m2": 0.365, "spacing_between_outer_planes_A": 3.131}, "cells": [{"contact_thickness": "2 layers", "contact_strains": [0.016, -0.0204], "area_A2": 131.15, "weight": 1, "values": {"electron_barrier_eV": 1.358, "hole_barrier_eV": 0.187, "work_function_of_slab_underside_eV": 4.713, "vacuum_level_change_on_adding_sheet_eV": -0.063, "rigid_work_of_separation_J_per_m2": 0.365, "spacing_between_outer_planes_A": 3.131}, "largest_force_eV_per_A": 0.035, "structure_from_learned_potential": {"cell_A": [[-8.326, 4.5, 0.0], [-4.163, -13.501, 0.0], [0.0, 0.0, 31.746]], "symbols": ["Sn", "Sn", "Se", "Se", "Sn", "Sn", "Se", "Se", "Sn", "Sn", "Se", "Se", "Sn", "Sn", "Se", "Se", "Sn", "Sn", "Se", "Se", "Sn", "Sn", "Se", "Se", "Sn", "Sn", "Se", "Se", "Te", "Te", "Te", "Te", "Te", "Te", "Te", "Te", "Te", "Te", "Te", "Te", "W", "W", "W", "W", "W", "W", "W", "W", "W", "W", "W", "W", "Te", "Te", "Te", "Te", "Te", "Te", "Te", "Te", "Te", "Te", "Te", "Te", "Te", "Te", "Te", "Te", "Te", "Te", "Te", "Te", "Te", "Te", "Te", "Te", "W", "W", "W", "W", "W", "W", "W", "W", "W", "W", "W", "W", "Te", "Te", "Te", "Te", "Te", "Te", "Te", "Te", "Te", "Te", "Te", "Te"], "positions_A": [[-9.189, -10.62, 21.743], [-7.117, -8.32, 24.704], [-9.184, -10.205, 24.443], [-7.115, -7.934, 22.03], [-9.193, -6.048, 21.772], [-7.124, -3.81, 24.742], [-9.196, -5.685, 24.481], [-7.113, -3.449, 22.055], [-9.19, -1.542, 21.928], [-7.098, 0.713, 24.746], [-9.188, -1.182, 24.608], [-7.098, 1.0, 22.046], [-5.022, -10.581, 21.726], [-2.968, -8.326, 24.737], [-5.038, -10.201, 24.432], [-2.951, -7.929, 22.064], [-5.035, -6.044, 21.834], [-2.959, -3.794, 24.741], [-5.032, -5.684, 24.534], [-2.944, -3.482, 22.041], [-5.03, -1.578, 21.881], [-2.923, 0.714, 24.684], [-5.014, -1.184, 24.557], [-2.932, 1.018, 21.987], [-0.864, -1.629, 21.809], [1.232, 0.688, 24.712], [-0.851, -1.194, 24.492], [1.228, 1.056, 22.034], [0.007, 0.13, 18.656], [-3.466, -0.731, 18.555], [-2.073, -6.639, 18.647], [-6.972, -1.399, 18.661], [-5.536, -7.486, 18.551], [-9.054, -8.147, 18.661], [-5.902, 1.984, 18.082], [-1.027, -3.258, 18.004], [-7.975, -4.799, 17.969], [-4.571, -4.033, 18.08], [-3.106, -9.991, 18.098], [-6.635, -10.805, 17.968], [-10.64, -9.131, 16.666], [-1.51, -0.826, 16.651], [-8.553, -2.357, 16.671], [-5.189, -1.67, 16.643], [-3.588, -7.616, 16.633], [-7.273, -8.39, 16.654], [-4.446, -11.811, 16.46], [-3.962, 0.836, 16.426], [-2.552, -5.101, 16.47], [-7.232, 0.17, 16.46], [-5.839, -5.881, 16.413], [-9.489, -6.627, 16.444], [-7.855, 2.537, 15.055], [-3.044, -2.683, 15.124], [-9.942, -4.219, 15.044], [-6.512, -3.497, 15.047], [-5.105, -9.433, 15.114], [-8.62, -10.248, 15.058], [-11.011, -7.594, 14.43], [-1.998, 0.743, 14.525], [-8.945, -0.758, 14.544], [-5.474, -0.128, 14.411], [-4.041, -6.085, 14.418], [-7.556, -6.81, 14.502], [-6.164, 3.025, 11.182], [-1.307, -2.226, 11.182], [-8.245, -3.726, 11.182], [-4.776, -2.976, 11.182], [-3.388, -8.976, 11.182], [-6.858, -9.726, 11.182], [-4.421, -12.385, 10.567], [-3.727, 0.366, 10.567], [-2.34, -5.634, 10.567], [-7.197, -0.384, 10.567], [-5.809, -6.384, 10.567], [-9.278, -7.135, 10.567], [-8.035, 3.24, 9.199], [-3.178, -2.011, 9.199], [-10.116, -3.511, 9.199], [-6.647, -2.761, 9.199], [-5.259, -8.761, 9.199], [-8.729, -9.511, 9.199], [-5.807, 1.483, 8.979], [-9.276, 0.733, 8.979], [-7.889, -5.267, 8.979], [-4.419, -4.517, 8.979], [-11.358, -6.017, 8.979], [-6.501, -11.268, 8.979], [-10.808, -8.393, 7.603], [-1.788, -0.143, 7.603], [-8.727, -1.643, 7.603], [-5.258, -0.893, 7.603], [-3.87, -6.893, 7.603], [-7.339, -7.643, 7.603], [-7.677, 1.693, 7.0], [-2.82, -3.557, 7.0], [-9.759, -5.057, 7.0], [-6.289, -4.307, 7.0], [-4.902, -10.308, 7.0], [-8.371, -11.058, 7.0]]}, "structure_after_dft": {"cell_A": [[-8.326, 4.5, 0.0], [-4.163, -13.501, 0.0], [0.0, 0.0, 31.746]], "symbols": ["Sn", "Sn", "Se", "Se", "Sn", "Sn", "Se", "Se", "Sn", "Sn", "Se", "Se", "Sn", "Sn", "Se", "Se", "Sn", "Sn", "Se", "Se", "Sn", "Sn", "Se", "Se", "Sn", "Sn", "Se", "Se", "Te", "Te", "Te", "Te", "Te", "Te", "Te", "Te", "Te", "Te", "Te", "Te", "W", "W", "W", "W", "W", "W", "W", "W", "W", "W", "W", "W", "Te", "Te", "Te", "Te", "Te", "Te", "Te", "Te", "Te", "Te", "Te", "Te", "Te", "Te", "Te", "Te", "Te", "Te", "Te", "Te", "Te", "Te", "Te", "Te", "W", "W", "W", "W", "W", "W", "W", "W", "W", "W", "W", "W", "Te", "Te", "Te", "Te", "Te", "Te", "Te", "Te", "Te", "Te", "Te", "Te"], "positions_A": [[-9.171, -10.585, 21.595], [-7.114, -8.323, 24.567], [-9.192, -10.198, 24.286], [-7.12, -7.922, 21.904], [-9.206, -6.029, 21.626], [-7.13, -3.827, 24.6], [-9.2, -5.688, 24.328], [-7.106, -3.46, 21.915], [-9.178, -1.527, 21.78], [-7.08, 0.717, 24.564], [-9.175, -1.182, 24.453], [-7.087, 1.015, 21.864], [-5.015, -10.545, 21.571], [-2.96, -8.325, 24.592], [-5.034, -10.187, 24.271], [-2.951, -7.916, 21.927], [-5.033, -6.01, 21.734], [-2.947, -3.814, 24.596], [-5.033, -5.694, 24.426], [-2.938, -3.507, 21.897], [-5.024, -1.593, 21.735], [-2.914, 0.712, 24.542], [-5.003, -1.176, 24.397], [-2.927, 1.054, 21.854], [-0.865, -1.634, 21.655], [1.227, 0.684, 24.552], [-0.852, -1.191, 24.326], [1.218, 1.065, 21.88], [-0.006, 0.085, 18.533], [-3.464, -0.678, 18.54], [-2.101, -6.672, 18.54], [-6.95, -1.414, 18.549], [-5.55, -7.446, 18.533], [-9.026, -8.17, 18.542], [-5.912, 1.995, 17.932], [-1.058, -3.248, 17.952], [-7.997, -4.758, 17.953], [-4.535, -4.003, 17.953], [-3.134, -10.008, 17.939], [-6.611, -10.757, 17.939], [-10.637, -9.115, 16.574], [-1.617, -0.868, 16.568], [-8.568, -2.365, 16.586], [-5.091, -1.614, 16.583], [-3.702, -7.619, 16.57], [-7.175, -8.374, 16.573], [-4.54, -11.859, 16.35], [-3.836, 0.888, 16.355], [-2.459, -5.104, 16.365], [-7.317, 0.14, 16.362], [-5.93, -5.862, 16.363], [-9.388, -6.609, 16.355], [-7.873, 2.53, 15.008], [-3.022, -2.716, 15.013], [-9.953, -4.216, 15.012], [-6.494, -3.469, 15.023], [-5.103, -9.468, 15.007], [-8.567, -10.222, 15.007], [-11.008, -7.553, 14.384], [-1.989, 0.692, 14.377], [-8.932, -0.808, 14.393], [-5.463, -0.057, 14.39], [-4.076, -6.044, 14.391], [-7.538, -6.809, 14.384], [-6.164, 3.025, 11.37], [-1.307, -2.226, 11.37], [-8.245, -3.726, 11.37], [-4.776, -2.976, 11.37], [-3.388, -8.976, 11.37], [-6.858, -9.726, 11.37], [-4.421, -12.385, 10.744], [-3.727, 0.366, 10.744], [-2.34, -5.634, 10.744], [-7.197, -0.384, 10.744], [-5.809, -6.384, 10.744], [-9.278, -7.135, 10.744], [-8.035, 3.24, 9.401], [-3.178, -2.011, 9.401], [-10.116, -3.511, 9.401], [-6.647, -2.761, 9.401], [-5.259, -8.761, 9.401], [-8.729, -9.511, 9.401], [-5.807, 1.483, 9.176], [-9.276, 0.733, 9.176], [-7.889, -5.267, 9.176], [-4.419, -4.517, 9.176], [-11.358, -6.017, 9.176], [-6.501, -11.268, 9.176], [-10.808, -8.393, 7.818], [-1.788, -0.143, 7.818], [-8.727, -1.643, 7.818], [-5.258, -0.893, 7.818], [-3.87, -6.893, 7.818], [-7.339, -7.643, 7.818], [-7.677, 1.693, 7.211], [-2.82, -3.557, 7.211], [-9.759, -5.057, 7.211], [-6.289, -4.307, 7.211], [-4.902, -10.308, 7.211], [-8.371, -11.058, 7.211]]}}], "notes_on_the_results": {"notes": ["in the slab's own method the sheet's valence edge lies at −0.09 eV from the Fermi level, so with 0.1 eV of smearing holes enter that band and hold the Fermi level there; the hole barrier uses HSE06's edge with its spin–orbit shift, which lies at −0.10 eV from that one"]}, "run_times": ["starting structure from the learned potential PET-MAD (100 atoms): 50 s on 16 vCPUs (AMD EPYC).", "r²SCAN+rVV10 relaxation in our DFT code (100 atoms): 680 s on 60 vCPUs (AMD EPYC).", "r²SCAN+rVV10 single point in our DFT code (100 atoms): 376 s on 60 vCPUs (AMD EPYC).", "r²SCAN+rVV10 single points on the whole and its two parts in our DFT code (100 atoms): 147 s on 60 vCPUs (AMD EPYC)."]}